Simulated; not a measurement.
{"material": "amorphous Hf₂Tb₂O₇ on monolayer MoS₂", "family": "amorphous insulators on monolayer channels", "design": {"channel": "MoS2", "host": "Hf", "guest": "Tb", "share": 0.5, "nitrogen": 0}, "what": "one cell of amorphous Hf₂Tb₂O₇", "formula": "Hf18Tb18O63", "method": "Quenched from the melt with the learned potential PET-MAD, which also gave the vibrations, and relaxed with its cell in r²SCAN (our DFT code). The gap with vibrations is from one snapshot, so its difference from the gap at rest is noisy. A gap is at Γ. It passes over one filled level for every 20 anions, and up to as many empty ones that are spread over fewer than ten atoms. The optical permittivity is from r²SCAN in VASP.", "check_against_measurements": {"summary": "This method failed its check, against 20 barriers for holes by photoemission on MoS₂ and WS₂ of one or more layers. A change of insulator was 1.31 eV off (root mean square), where 0.5 was allowed and predicting no change gives 1.28. The values were 1.0 eV off, and the worst, one each of TiO₂ and ZnO, 2.5 eV. Three changes of channel on silica were 0.95 eV off, against 0.57. Six conduction edges by internal photoemission were from 0.4 eV too low to 1.4 eV too high. These figures are from before hydrogen was tethered to the anions in the melt. The channel's gap, which the barrier for electrons subtracts, is unchecked, as are the density, the permittivity and the bonds.", "properties": {}}, "known_limit": "Where our DFT code holds a lanthanide's 4f shell in the core, it uses pslibrary's PAW files with an added f projector. That projector was set by agreement with VASP, so a repeat in VASP isn't wholly independent.", "caveats": ["The learned potential treated Tb as Y. DFT has Tb with its 4f shell in the core, so the edges leave out any 4f levels.", "By our own rule, a cell is partly crystallised if its cations' strongest Bragg peak is over half a perfect crystal's. Glassy ones have 0.15 to 0.4 of it, and some lie between.", "The hybrid's gaps of these glasses can miss those of real films by about 2 eV either way. Silica's is 9.9 eV against a measured 8.9 (Afanas'ev and Stesmans, 2000)."], "quench_ps": 13.8, "partly_crystallised": false, "density_g_cm3": 8.444, "optical_permittivity_zz": 3.929, "gap_ev": {"r2scan": 4.532, "hse06": 5.55, "dielectric_dependent_pbe0": 6.337, "dielectric_dependent_pbe0_with_vibrations": 6.187}, "cations": {"Hf": {"anions_around": 5.944, "median_bond_angstrom": 2.072}, "Tb": {"anions_around": 6.944, "median_bond_angstrom": 2.335}}, "largest_force_left_ev_angstrom": 0.025, "structure_from_learned_potential": {"lattice_angstrom": [[11.188, 0.0, 0.0], [0.0, 11.188, 0.0], [0.0, 0.0, 11.188]], "sites_fractional": [["Tb", 0.9484, 0.4929, 0.6863], ["Tb", 0.4577, 0.699, 0.8738], ["O", 0.8661, 0.2727, 0.0732], ["Hf", 0.5797, 0.07, 0.1022], ["Hf", 0.9747, 0.4215, 0.0639], ["O", 0.3007, 0.0395, 0.8454], ["Tb", 0.8879, 0.7245, 0.1084], ["Hf", 0.9355, 0.7888, 0.7546], ["O", 0.9689, 0.403, 0.8792], ["O", 0.8162, 0.5304, 0.0515], ["Tb", 0.3738, 0.0074, 0.3298], ["O", 0.5231, 0.9282, 0.9973], ["O", 0.555, 0.2451, 0.0626], ["Hf", 0.1303, 0.2616, 0.6065], ["O", 0.7942, 0.1739, 0.7029], ["O", 0.0545, 0.107, 0.5298], ["O", 0.304, 0.2194, 0.6057], ["Tb", 0.1175, 0.4992, 0.3232], ["O", 0.9585, 0.8551, 0.5453], ["O", 0.2963, 0.8636, 0.1721], ["Hf", 0.3443, 0.9474, 0.0006], ["Tb", 0.6483, 0.2998, 0.6608], ["O", 0.3574, 0.3899, 0.248], ["O", 0.9521, 0.5377, 0.4668], ["O", 0.5651, 0.9819, 0.2677], ["O", 0.1587, 0.4365, 0.6814], ["O", 0.0377, 0.5693, 0.1476], ["O", 0.6178, 0.7022, 0.5107], ["Hf", 0.2024, 0.6777, 0.0546], ["O", 0.8915, 0.7897, 0.922], ["Tb", 0.7026, 0.3497, 0.1524], ["O", 0.3474, 0.3459, 0.9607], ["Hf", 0.1155, 0.0493, 0.8689], ["O", 0.2669, 0.617, 0.2259], ["Hf", 0.2666, 0.7412, 0.3608], ["Tb", 0.3704, 0.3184, 0.4436], ["Tb", 0.1799, 0.3884, 0.8779], ["Tb", 0.2989, 0.2459, 0.1278], ["O", 0.8033, 0.9019, 0.7244], ["Hf", 0.6181, 0.5323, 0.4565], ["O", 0.5469, 0.5202, 0.837], ["O", 0.7494, 0.4542, 0.5677], ["Tb", 0.8443, 0.032, 0.5794], ["Tb", 0.6342, 0.8082, 0.3362], ["Hf", 0.8555, 0.3745, 0.436], ["Tb", 0.8572, 0.2278, 0.871], ["O", 0.8255, 0.6213, 0.7646], ["O", 0.0683, 0.8054, 0.1071], ["O", 0.4723, 0.1793, 0.3537], ["O", 0.1517, 0.5687, 0.93], ["O", 0.1654, 0.3223, 0.4318], ["O", 0.7768, 0.9038, 0.1113], ["O", 0.5703, 0.4704, 0.0738], ["O", 0.5105, 0.2431, 0.7849], ["O", 0.5072, 0.4234, 0.5309], ["O", 0.0717, 0.9212, 0.7541], ["Tb", 0.454, 0.7993, 0.5894], ["Hf", 0.6435, 0.1129, 0.3901], ["O", 0.8087, 0.1963, 0.4353], ["O", 0.1798, 0.0353, 0.0397], ["Tb", 0.0452, 0.1853, 0.3438], ["O", 0.2469, 0.7667, 0.545], ["O", 0.9605, 0.3286, 0.5798], ["O", 0.2789, 0.7961, 0.9341], ["O", 0.9749, 0.0366, 0.233], ["O", 0.0518, 0.6615, 0.6684], ["O", 0.5166, 0.8809, 0.7527], ["O", 0.7125, 0.9584, 0.4484], ["O", 0.957, 0.0711, 0.9551], ["O", 0.2608, 0.5597, 0.4567], ["O", 0.7074, 0.4196, 0.3365], ["O", 0.1003, 0.206, 0.7857], ["O", 0.0829, 0.7016, 0.3518], ["O", 0.1274, 0.3278, 0.0672], ["O", 0.3728, 0.65, 0.7027], ["O", 0.3552, 0.979, 0.5493], ["O", 0.5467, 0.6068, 0.2993], ["Hf", 0.2229, 0.6044, 0.6256], ["Hf", 0.5194, 0.3571, 0.92], ["O", 0.2093, 0.1224, 0.2656], ["O", 0.5851, 0.1459, 0.5609], ["O", 0.3997, 0.0793, 0.1216], ["O", 0.8192, 0.7275, 0.3083], ["Hf", 0.4392, 0.5348, 0.1787], ["O", 0.9642, 0.3628, 0.2855], ["Hf", 0.1309, 0.9494, 0.192], ["Hf", 0.9369, 0.7141, 0.4379], ["Tb", 0.1558, 0.9374, 0.564], ["Hf", 0.8503, 0.0648, 0.1039], ["O", 0.3812, 0.6203, 0.0352], ["O", 0.646, 0.7116, 0.9403], ["O", 0.4299, 0.8134, 0.3833], ["O", 0.7167, 0.0851, 0.9703], ["Hf", 0.7195, 0.5569, 0.8952], ["O", 0.1856, 0.9109, 0.3661], ["O", 0.7163, 0.1478, 0.2122], ["Tb", 0.434, 0.084, 0.6942], ["Tb", 0.6986, 0.8945, 0.8929], ["O", 0.7121, 0.367, 0.8648]]}, "structure_after_r2scan": {"lattice_angstrom": [[11.228, -0.31, 0.032], [-0.31, 11.302, 0.523], [0.032, 0.523, 11.008]], "sites_fractional": [["Tb", 0.9088, 0.4726, 0.7106], ["Tb", 0.4459, 0.6969, 0.8706], ["O", 0.8628, 0.2534, 0.068], ["Hf", 0.5742, 0.0817, 0.1059], ["Hf", 0.9763, 0.3958, 0.0783], ["O", 0.2866, 0.0364, 0.8495], ["Tb", 0.9045, 0.6957, 0.14], ["Hf", 0.9259, 0.7722, 0.7598], ["O", 0.9781, 0.3939, 0.8928], ["O", 0.8062, 0.5079, 0.06], ["Tb", 0.3638, 0.0094, 0.3292], ["O", 0.5126, 0.9522, 0.0019], ["O", 0.5769, 0.2516, 0.0265], ["Hf", 0.1155, 0.2613, 0.6157], ["O", 0.7499, 0.1175, 0.7235], ["O", 0.0388, 0.1092, 0.5334], ["O", 0.2769, 0.1911, 0.6105], ["Tb", 0.1482, 0.4793, 0.3111], ["O", 0.9487, 0.8514, 0.5543], ["O", 0.2794, 0.8795, 0.1979], ["Hf", 0.3343, 0.9585, 0.0144], ["Tb", 0.6651, 0.284, 0.6245], ["O", 0.3458, 0.4248, 0.2796], ["O", 0.997, 0.527, 0.4421], ["O", 0.5551, 0.9839, 0.275], ["O", 0.1594, 0.4287, 0.6799], ["O", 0.0462, 0.5589, 0.1315], ["O", 0.6166, 0.7017, 0.5076], ["Hf", 0.1949, 0.6626, 0.0333], ["O", 0.8776, 0.7274, 0.9376], ["Tb", 0.6935, 0.3465, 0.1675], ["O", 0.3678, 0.3426, 0.9337], ["Hf", 0.101, 0.0335, 0.8794], ["O", 0.2626, 0.6376, 0.2195], ["Hf", 0.2534, 0.7414, 0.3597], ["Tb", 0.3848, 0.2979, 0.4487], ["Tb", 0.1862, 0.3836, 0.8842], ["Tb", 0.3788, 0.2899, 0.1384], ["O", 0.8025, 0.8833, 0.7338], ["Hf", 0.6552, 0.55, 0.4391], ["O", 0.5648, 0.5331, 0.8566], ["O", 0.7739, 0.4633, 0.5552], ["Tb", 0.8433, 0.0238, 0.5832], ["Tb", 0.6661, 0.8197, 0.331], ["Hf", 0.8814, 0.3794, 0.4309], ["Tb", 0.854, 0.2133, 0.8676], ["O", 0.8036, 0.6244, 0.7526], ["O", 0.0734, 0.7943, 0.0708], ["O", 0.532, 0.2314, 0.2778], ["O", 0.179, 0.5806, 0.8802], ["O", 0.1615, 0.3259, 0.4457], ["O", 0.8095, 0.8785, 0.1746], ["O", 0.5336, 0.4453, 0.1216], ["O", 0.5075, 0.2511, 0.7457], ["O", 0.5389, 0.4202, 0.4962], ["O", 0.0654, 0.9054, 0.767], ["Tb", 0.477, 0.8068, 0.5796], ["Hf", 0.6376, 0.1175, 0.3859], ["O", 0.774, 0.2127, 0.4587], ["O", 0.1666, 0.0257, 0.049], ["Tb", 0.0974, 0.1717, 0.337], ["O", 0.1661, 0.7601, 0.5219], ["O", 0.9375, 0.312, 0.6092], ["O", 0.297, 0.8005, 0.9517], ["O", 0.9959, 0.0545, 0.22], ["O", 0.0189, 0.6423, 0.6612], ["O", 0.5103, 0.8974, 0.7484], ["O", 0.6977, 0.9625, 0.4662], ["O", 0.9407, 0.0445, 0.9578], ["O", 0.2521, 0.5768, 0.4612], ["O", 0.7511, 0.4445, 0.324], ["O", 0.0833, 0.1973, 0.8012], ["O", 0.0583, 0.7571, 0.3074], ["O", 0.1465, 0.3462, 0.0875], ["O", 0.3577, 0.6739, 0.6879], ["O", 0.3479, 0.9622, 0.5486], ["O", 0.5788, 0.6389, 0.2788], ["Hf", 0.2016, 0.6057, 0.6335], ["Hf", 0.5377, 0.3543, 0.8768], ["O", 0.2884, 0.1867, 0.312], ["O", 0.5258, 0.1574, 0.52], ["O", 0.3939, 0.0951, 0.1201], ["O", 0.8189, 0.6907, 0.3685], ["Hf", 0.4416, 0.5617, 0.1951], ["O", 0.9779, 0.3407, 0.2802], ["Hf", 0.102, 0.9179, 0.1954], ["Hf", 0.9682, 0.7056, 0.4633], ["Tb", 0.1488, 0.9448, 0.5697], ["Hf", 0.8498, 0.0519, 0.1191], ["O", 0.3694, 0.5966, 0.0322], ["O", 0.6305, 0.741, 0.9372], ["O", 0.4111, 0.8057, 0.3907], ["O", 0.7174, 0.0719, 0.9871], ["Hf", 0.7264, 0.6038, 0.914], ["O", 0.1642, 0.9707, 0.3644], ["O", 0.7267, 0.1332, 0.2171], ["Tb", 0.4166, 0.078, 0.6932], ["Tb", 0.6682, 0.9332, 0.8607], ["O", 0.7287, 0.3578, 0.8057]]}, "run_times": ["r²SCAN and HSE06 on the channel in our DFT code, 2 runs (3 to 12 atoms): 8 to 30 s each on 16 vCPUs (AMD EPYC, Intel Xeon).", "melt, quench and vibrations of the glass with PET-MAD, 6 runs (99 atoms): 1,661 to 1,949 s each on 4 vCPUs (AMD EPYC).", "r²SCAN relaxation of the glass in our DFT code, 6 runs (99 atoms): 117 to 983 s each on 16 vCPUs (AMD EPYC, Intel Xeon).", "levels of the glass in our DFT code, once with HSE06 and twice with dielectric-dependent PBE0, 6 runs (99 atoms): 325 to 671 s each on 16 vCPUs (AMD EPYC, Intel Xeon).", "melt and quench of the film with PET-MAD, 16 runs (122 atoms): 697 to 2,411 s each on 4 vCPUs (AMD EPYC, Intel Xeon).", "relaxation of the sheet on the film with PET-MAD and D3, 16 runs (158 atoms): 283 to 1,664 s each on 4 vCPUs (AMD EPYC, Intel Xeon).", "r²SCAN+rVV10 relaxation of the stack in our DFT code, 16 runs (158 atoms): 76 to 209 s each on 16 vCPUs (AMD EPYC)."]}